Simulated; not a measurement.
{"formula": "As2Se3", "space_group": "R-3m", "property": "effective masses", "method": {"name": "r²SCAN+rVV10 without spin–orbit coupling or phonons, as the bare bands' conductivity masses, averaged over each edge's carriers at 300 K", "program": "The DFT code and BoltzTraP2 26.3.1", "known_error": "In our tests against HSE06 with spin–orbit coupling, r²SCAN's mean masses were 8% off for the electrons of 12 semiconductors and 13% off for the holes of nine, which were mostly too light."}, "notes": ["A carrier's mass is the harmonic mean over directions.", "The distance to the next band is the least at one k-point, among the states within 0.1 eV of the edge.", "Coordinates of k are in the reciprocal axes of the conventional cell."], "caution": "The crystal's structure or ground state is in some doubt; see the notes after the results.", "values": {"electron_mass_mₑ": 0.16, "electron_masses_by_direction_mₑ": {"in the ab plane": 0.12, "along c": 0.52}, "electron_density_of_states_mass_mₑ": 0.22, "effective_density_of_conduction_states_at_300_K_per_cm3": 2.6e+18, "conduction_bottom_at": "Γ", "distance_to_the_next_conduction_band_eV": 0.29, "hole_mass_mₑ": 0.36, "hole_masses_by_direction_mₑ": {"in the ab plane": 0.37, "along c": 0.34}, "hole_density_of_states_mass_mₑ": 1.7, "effective_density_of_valence_states_at_300_K_per_cm3": 5.5e+19, "valence_top_at": "near k = (0, 0.17, 1.47)", "distance_to_the_next_valence_band_eV": 0.3}, "measured": ["Measured on As2Se3 (phase not stated): electron mass 0.36 m_e."], "structure": {"cell": {"a": 3.772, "c": 28.113}, "sites": [["As", "6c", 0, 0, 0.3956], ["Se", "3a", 0, 0, 0], ["Se", "6c", 0, 0, 0.2193]], "relaxed_in": "r²SCAN+rVV10", "starting_structure": "a calculated one from the Open Quantum Materials Database"}, "ground_state": {"method": "r²SCAN+rVV10", "program": "dft", "energy_above_hull_meV_per_atom": 36, "magnetic_order": "none"}, "notes_on_the_results": {"notes": ["The valence band comes within 0.02 eV of its top at Γ too.", "The remaining notes are on the crystal's structure and ground state.", "The crystal lies 36 meV per atom above another structure of this formula, a measured one (COD 9011471) in space group P2_1/c.", "At its size, the gap in r²SCAN+rVV10 is typically 20 to 40% too narrow, by our tests, and can be under half the real one."]}, "run_times": {"this_property": ["r²SCAN+rVV10 single point with band energies, 3 runs (5 atoms, 242 k-points): from 6 s (bands at 1 k-point) to 14 s (bands at 67 k-points) on 4 vCPUs, summing to 28 s.", "r²SCAN+rVV10 single point with band energies, 4 runs (5 atoms, 242 k-points): from 5 s (bands at 285 k-points) to 9 s (bands at 320 k-points) on 16 vCPUs (AMD EPYC), summing to 27 s.", "BoltzTraP2, band interpolation and Boltzmann transport (5 atoms, 5 bands, 643 irreducible k-points): 39 s on 4 vCPUs (Intel Xeon).", "Together these used 12 vCPU-minutes."]}}